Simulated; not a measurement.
{"series": "Core levels of the compounds M(OiPr)4, as free molecules", "what_changes": "the central atom M", "about": "These values are gathered from the members' own records, and the series may have further members that aren't given here. A pair of members is compared in the methods that have both. The methods disagree on it if two put it in opposite orders, each by more than any stated margin, and it's otherwise too close to tell if one is within that margin. Signs are counted likewise. A percentage is null where the mean size is within the margin. Agreement between methods doesn't show that they're right.", "quantities": [{"quantity": "C 1s binding energy from the vacuum level, in eV", "methods_and_checks": ["Plane-wave PAW DFT in VASP 6.6.1, as the difference of total energies with and without a core hole, corrected on a surface for the hole's periodic images. Each functional takes the same structure, which r²SCAN+rVV10 in our DFT code relaxed, mostly from a learned potential's proposal. Each element's binding energies are tied to one measured line, so the functionals' agreement on their size shows little, and it's their changes between members that test them. The runs have a frozen core, and on our test molecules r²SCAN's 2p shifts of Al, Si, P and S were on average 6 to 7% larger than all-electron PySCF's, by up to 0.6 eV, and some metals' were off by as large a share or more. A small shift whose initial- and final-state parts nearly cancel can be off by a larger one. A member with unlike atoms of an element gives the sort that its note names. Unless the quantity names an element, that atom can be of another element from one member to the next, as the one that binds comes first. Outside metals each face has its own zero, its vacuum level, so a change of binding energy between faces includes that of their potentials, and spectra wouldn't show it as it stands. Members can differ in their site and coverage, and their own records have the known errors."], "members": [{"member": "Ti(OiPr)4", "note": "1s of C bonded to 3 H and C", "r²SCAN": 290.14, "HSE06": 290.16, "RPBE": 290.08, "PBEsol": 290.15}, {"member": "Zr(OiPr)4", "note": "1s of C bonded to 3 H and C; its sort is unchecked against measurements", "r²SCAN": 290.16, "HSE06": 290.18, "RPBE": 290.11, "PBEsol": 290.18}, {"member": "Hf(OiPr)4", "note": "1s of C bonded to 3 H and C; its sort is unchecked against measurements", "r²SCAN": 290.17, "HSE06": 290.19, "RPBE": 290.12, "PBEsol": 290.19}], "agreement": {"margin": 0.1, "all methods": {"on_each_member's_sign": {"agree": 3, "disagree": 0}, "on_each_pair's_order": {"agree": 0, "disagree": 0, "too_close_to_tell": 3}}, "HSE06 against r²SCAN": {"on_each_member's_sign": {"agree": 3, "disagree": 0}, "on_each_pair's_order": {"agree": 0, "disagree": 0, "too_close_to_tell": 3}, "mean_difference": 0.02, "mean_absolute_difference_as_percent_of_the_mean_size": 0.0, "mean_absolute_difference_in_changes_between_members_as_percent_of_their_mean_size": null}, "RPBE against r²SCAN": {"on_each_member's_sign": {"agree": 3, "disagree": 0}, "on_each_pair's_order": {"agree": 0, "disagree": 0, "too_close_to_tell": 3}, "mean_difference": -0.0533, "mean_absolute_difference_as_percent_of_the_mean_size": 0.0, "mean_absolute_difference_in_changes_between_members_as_percent_of_their_mean_size": null}, "PBEsol against r²SCAN": {"on_each_member's_sign": {"agree": 3, "disagree": 0}, "on_each_pair's_order": {"agree": 0, "disagree": 0, "too_close_to_tell": 3}, "mean_difference": 0.0167, "mean_absolute_difference_as_percent_of_the_mean_size": 0.0, "mean_absolute_difference_in_changes_between_members_as_percent_of_their_mean_size": null}}}, {"quantity": "O 1s binding energy from the vacuum level, in eV", "methods_and_checks": ["Plane-wave PAW DFT in VASP 6.6.1, as the difference of total energies with and without a core hole, corrected on a surface for the hole's periodic images. Each functional takes the same structure, which r²SCAN+rVV10 in our DFT code relaxed, mostly from a learned potential's proposal. Each element's binding energies are tied to one measured line, so the functionals' agreement on their size shows little, and it's their changes between members that test them. The runs have a frozen core, and on our test molecules r²SCAN's 2p shifts of Al, Si, P and S were on average 6 to 7% larger than all-electron PySCF's, by up to 0.6 eV, and some metals' were off by as large a share or more. A small shift whose initial- and final-state parts nearly cancel can be off by a larger one. A member with unlike atoms of an element gives the sort that its note names. Unless the quantity names an element, that atom can be of another element from one member to the next, as the one that binds comes first. Outside metals each face has its own zero, its vacuum level, so a change of binding energy between faces includes that of their potentials, and spectra wouldn't show it as it stands. Members can differ in their site and coverage, and their own records have the known errors."], "members": [{"member": "Ti(OiPr)4", "note": "1s of O bonded to C and Ti", "r²SCAN": 536.33, "HSE06": 536.34, "RPBE": 536.18, "PBEsol": 536.44}, {"member": "Zr(OiPr)4", "note": "1s of O bonded to C and Zr; its sort is unchecked against measurements", "r²SCAN": 536.29, "HSE06": 536.27, "RPBE": 536.15, "PBEsol": 536.41}, {"member": "Hf(OiPr)4", "note": "1s of O bonded to C and Hf; its sort is unchecked against measurements", "r²SCAN": 536.4, "HSE06": 536.37, "RPBE": 536.26, "PBEsol": 536.52}], "agreement": {"margin": 0.1, "all methods": {"on_each_member's_sign": {"agree": 3, "disagree": 0}, "on_each_pair's_order": {"agree": 0, "disagree": 0, "too_close_to_tell": 3}}, "HSE06 against r²SCAN": {"on_each_member's_sign": {"agree": 3, "disagree": 0}, "on_each_pair's_order": {"agree": 0, "disagree": 0, "too_close_to_tell": 3}, "mean_difference": -0.0133, "mean_absolute_difference_as_percent_of_the_mean_size": 0.0, "mean_absolute_difference_in_changes_between_members_as_percent_of_their_mean_size": null}, "RPBE against r²SCAN": {"on_each_member's_sign": {"agree": 3, "disagree": 0}, "on_each_pair's_order": {"agree": 1, "disagree": 0, "too_close_to_tell": 2}, "mean_difference": -0.143, "mean_absolute_difference_as_percent_of_the_mean_size": 0.0, "mean_absolute_difference_in_changes_between_members_as_percent_of_their_mean_size": null}, "PBEsol against r²SCAN": {"on_each_member's_sign": {"agree": 3, "disagree": 0}, "on_each_pair's_order": {"agree": 1, "disagree": 0, "too_close_to_tell": 2}, "mean_difference": 0.117, "mean_absolute_difference_as_percent_of_the_mean_size": 0.0, "mean_absolute_difference_in_changes_between_members_as_percent_of_their_mean_size": null}}}]}